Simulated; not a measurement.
{"formula": "EuWO4", "space_group": "I4_1/a", "property": "the electronic and static permittivities, Born charges and optical vibrations at Γ", "method": {"name": "the dielectric response, starting from the crystal as relaxed in HSE06+D3", "program": "our DFT code", "run_in": "HSE06+D3", "as_run": ["Our DFT code calculated the response to a field and the vibrations at Γ by perturbation theory in HSE06+D3, for the relaxed crystal, in its magnetic order. The force constants come from a coarser k-mesh than usual, on which soft polar vibrations come out too soft."], "by_quantity": ["birefringence: HSE06+D3, of the electrons alone, at long wavelengths; in size", "refractive index: HSE06+D3, of the electrons alone, at long wavelengths"], "in_general": "Perturbation theory gives the electronic permittivity and, except in most magnets, the Born charges. Where it can't take the ground state's functional, another stands in. Harmonic vibrations give the ions' part. Against measurements, r²SCAN's electronic permittivity was typically 5% off (HSE06's 2%), at worst 31% high or 66% low, and the top frequency 3%. Across 120 crystals, r²SCAN's static permittivity was typically 4% off below 20, and 21% above. Our DFT code gives the electrons' response and force constants. A repeat uses VASP. Our own scripts take slopes where runs give only forces or Berry phases, impose symmetry and sum rules, find the modes, and apply Gonze and Lee's formulas.", "caveats": ["In our test on EuS, HSE06's electronic permittivity was about two fifths above the measured one."]}, "notes": ["Our DFT code calculated the response to a field and the vibrations at Γ by perturbation theory in HSE06+D3, for the relaxed crystal, in its magnetic order. The force constants come from a coarser k-mesh than usual, on which soft polar vibrations come out too soft.", "In our test on EuS, HSE06's electronic permittivity was about two fifths above the measured one."], "caution": "Some of these results are doubtful; see the notes after them.", "structure": {"origin_choice": 2, "cell": {"a": 5.383, "c": 11.794}, "sites": [["Eu", "4a", 0, 0.25, 0.125], ["W", "4b", 0, 0.25, 0.625], ["O", "16f", 0.1437, 0.0151, 0.7081]], "relaxed_in": "HSE06+D3", "starting_structure": "a calculated one from the Open Quantum Materials Database"}, "values": {"electronic_permittivity": 3.92, "static_permittivity": 9.4, "refractive_index": 1.979, "birefringence": 0.02, "lowest_optical_vibration_at_Γ_in_cm⁻¹": 72, "highest_vibration_at_Γ_without_the_longitudinal_shift_in_cm⁻¹": 948, "highest_vibration_at_Γ_with_the_longitudinal_shift_in_cm⁻¹": 948}, "notes_on_the_results": {"notes": ["Electronic permittivity ε∞, with the ions held: 3.94 in the plane of a and b and 3.87 along c, with a mean of 3.92. Well below the gap and above the vibrations, the mean gives a refractive index of 1.979, and the birefringence is 0.020, with the lower index for a field along c.", "Born charges in e, as means over directions: Eu +2.82, W +4.69, O −1.88 (principal values −3.37, −1.22 and −1.04).", "Static permittivity, with the ions free and the cell held: 9.91 in the plane of a and b and 8.28 along c, with a mean of 9.37. Of the 5.45 that the ions add to the mean, 2.73 comes from the vibration at 122 cm⁻¹ (kinetic energy 48% Eu, 36% O and 16% W), 0.64 from that at 817 cm⁻¹ (88% O and 12% W) and 0.61 from that at 247 cm⁻¹ (91% O). The polar vibrations' mean frequency, weighted by what each adds and taken over inverse squares, is 151 cm⁻¹.", "Optical vibrations at Γ, without the longitudinal shift, run from 72 to 948 cm⁻¹, and number 33. The lowest one's kinetic energy is 72% W, 15% Eu and 13% O, and the highest one's 100% O. With the field that a long polar wave brings, the polar vibrations reach 915 cm⁻¹ at most, so the highest frequency is still the 948 of one that isn't polar."], "on_the_method": {"caveats": ["D3's coefficients change steeply with this crystal's size, which may have given it a false cell, energy, modulus or magnetic order."]}}, "run_times": {"this_calculation": ["Our DFT code, HSE06+D3 DFPT Γ-point phonons with their ground state (12 atoms, 3×3×3 k-mesh, spin-polarised): 9.6 min on 16 vCPUs (AMD EPYC).", "Our DFT code, HSE06 single point (12 atoms, 4×4×4 k-mesh, spin-polarised): 62 s on 16 vCPUs (AMD EPYC).", "Our DFT code, HSE06 DFPT permittivity and Born charges with their ground state (12 atoms, 4×4×4 k-mesh, 4×4×4 k-mesh for the field's response in a reduced basis, 3×3×3 k-mesh for the exact exchange in that response, spin-polarised): 36 min on 32 vCPUs (Intel Xeon).", "Together these used 22 vCPU-hours."]}}